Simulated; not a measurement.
{"formula": "La8Ir3PdTe4", "space_group": "R-3m", "property": "Mössbauer parameters", "of": {"nucleus": "193Ir"}, "method": {"name": "r²SCAN+rVV10", "program": "dft", "known_error": "These runs use's own PAW data, which differ from the ground state's."}, "notes": ["Spin–orbit coupling is left out, which can move the gradients at and beside Ir and Te. In our tests it moved some heavy elements' by next to nothing, and Bi's in Bi₂Se₃ by over half."], "values": {"sites": {"Ir": {"isomer_shift_mm_per_s": 3.7, "quadrupole_splitting_mm_per_s": -1.32, "Vzz_1e21_V_per_m2": -8.46, "asymmetry": 0.27, "Vzz_axis": "at 65° to its shortest bond (to La)"}}}, "structure": {"cell": {"a": 8.565, "c": 22.81}, "sites": [["La", "6c", 0, 0, 0.2366], ["La", "18h", 0.1618, 0.8382, 0.0963], ["Ir", "9d", 0.5, 0, 0.5], ["Pd", "3b", 0, 0, 0.5], ["Te", "3a", 0, 0, 0], ["Te", "9e", 0.5, 0, 0]], "relaxed_in": "r²SCAN+rVV10", "starting_structure": "a calculated one from the Alexandria database"}, "ground_state": {"method": "r²SCAN+rVV10", "program": "dft", "energy_above_hull_meV_per_atom": 39, "magnetic_order": "none"}, "notes_on_the_results": {"notes": ["The parameters are for atoms at rest. Velocities are for the γ ray of 73 keV. The splitting has the sign of eQVzz, for the ground level's tabulated quadrupole moment Q of +751 mb (Stone, IAEA, INDC(NDS)-0833, 2021).", "At Ir, a coarser mesh of k-points changes the quadrupole splitting by 0.11 mm/s.", "By Löwdin's projections in the DFT code, Ir's d orbitals hold 8.20 electrons, and dxy + dx²−y² − (dxz + dyz)/2 − dz² is −0.04, with z along the axis of Vzz. These counts move charge from anions to cations, so they compare only between sites with like neighbours, and to about 0.03 electron. A positive imbalance makes Vzz more positive, but uneven p orbitals, which aren't counted, often outweigh it.", "The isomer shift is against Ir metal, from the density at the nucleus by a straight line that is fitted to the measured shifts of 7 sites. So few sites make the known error itself unsure, and five of them are complex ions, which we calculated in salts of our own choice."]}, "run_times": {"this_property": ["r²SCAN+rVV10 single point with electric field gradients (16 atoms, 432 k-points): 1.8 min on 4 vCPUs (Intel Xeon).", "r²SCAN+rVV10 single point with electric field gradients on a coarser k-mesh as a check (16 atoms, 6×6×6 k-mesh): 74 s on 4 vCPUs (Intel Xeon).", "r²SCAN+rVV10 single point (16 atoms, 448 k-points): 59 s on 16 vCPUs (Intel Xeon).", "Together these used 28 vCPU-minutes."]}}